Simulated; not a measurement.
{"formula": "Ti3IrGa2", "space_group": "C2/c", "property": "optical response and colour of a metal", "method": {"name": "r²SCAN", "program": "dft", "known_error": "In our tests on 21 metals, its reflectance near 633 nm missed the measured one by 4 percentage points in the median, but by 19 to 28 in copper, TiN and AuAl₂, and in an earlier test by 38 in VN."}, "notes": ["The spectrum is that of independent particles, without local fields or spin–orbit coupling. The free electrons' damping isn't calculated, but taken as 0.1 eV. The transitions between bands are smeared by 0.1 eV, and their lifetimes, which would smooth peaks and dips, are left out.", "A reflectance is a flat surface's at normal incidence, and the colour is that of its mirror reflection in daylight. They and ε are means over polarisations. The film is free-standing and has that mean ε, and the sunlight is AM1.5G. The sphere is far smaller than the wavelength, and a value for a range is a mean over photon energy.", "The lowest plasmon is taken as the first energy at which ε₁ rises through zero with an ε₂ under 2, or under 5 if that zero is sharp. The strongest peak of energy loss can lie far higher. Over 8 eV ε₁ often grazes zero, so the plasmon can be many eV wide, and another zero could have counted. Its energy hasn't been tested against measurement."], "structure": {"cell": {"a": 13.585, "b": 5.343, "c": 5.257, "beta": 104.65}, "sites": [["Ti", "4e", 0, 0.1394, 0.25], ["Ti", "8f", 0.1658, 0.3813, 0.5789], ["Ir", "4e", 0, 0.6335, 0.25], ["Ga", "8f", 0.1641, 0.1213, 0.036]], "relaxed_in": "r²SCAN", "starting_structure": "a calculated one from the Alexandria database"}, "values": {"unscreened_plasma_energy_of_free_electrons_eV": 2.24, "least_unscreened_plasma_energy_over_polarisations_eV": 2.13, "polarisation_of_plasmon_and_onset": "none, as they are those of the mean ε", "lowest_plasmon_eV": 16.2, "interband_onset_eV": null, "reflectance_percent": {"450 nm": 51, "550 nm": 54, "633 nm": 55, "650 nm": 55}, "permittivity_at_633_nm": {"ε1": 5.0, "ε2": 26}, "interband_ε2": {"0.5 eV": 60, "0.75 eV": 46, "1 eV": 41, "1.25 eV": 36, "1.5 eV": 28, "2 eV": 25, "3 eV": 18, "5 eV": 11}, "colour_CIELAB": {"L*": 79, "a*": 0, "b*": 3, "C*": 3}, "sunlight_absorbed_by_an_opaque_piece_percent": 43, "daylight_through_a_10_nm_film_percent": 19, "width_of_hyperbolic_range_eV": 0.0, "absorption_of_a_small_sphere_in_water_um2_per_um3": {"400 to 700 nm": 12, "700 to 1350 nm": 4.1}, "mean_interband_ε2_from_800_to_2500_nm": 40}, "ground_state": {"method": "r²SCAN", "program": "dft", "energy_above_hull_meV_per_atom": 73, "magnetic_order": "none"}, "notes_on_the_results": {"notes": ["The free electrons' plasma energy is 2.24 eV (2.3 along b, 2.3 at 18° from c and 2.1 at 33° from a). The mean ε₁ first rises through zero at 0.33 eV, but with an ε₂ of 104 that is too damped to count as a plasmon. The lowest zero that is sharp, or has little loss, is the plasmon at 16.20 eV.", "The mean ε₂ of the transitions between bands is already over 1 at 0.3 eV, the lowest energy that is looked at, so no onset is given. A clear window, in which it stays under 1 just above the plasmon, is looked for only where the plasmon lies under 5 eV.", "At 633 nm, depending on the polarisation, the reflectance runs from 53 to 57%, a contrast of 4 points.", "The absorption of a small sphere of it in water has no strong, clear peak between 0.5 and 5 eV, but rises to 47 μm² per μm³ by 5 eV. The sphere's plasmon needs ε₁ near −3.5 and a small ε₂.", "From 2.02 eV to 3.98 eV, ε₁ is negative for one polarisation and positive for another, and that is the widest of several such stretches. But to count as hyperbolic it has to be larger in size than ε₂ in both, and no such range is 0.05 eV wide. Within that stretch it comes nearest at 3.70 eV, where ε is −2.0 + 14i at 6° from c and 2.3 + 16i nearly perpendicular to the bc plane."]}, "run_times": {"this_property": ["r²SCAN single point with independent-particle optics (12 atoms, 336 k-points, 177 bands, k·p interpolation between the k-points): 44 s on 16 vCPUs (AMD EPYC)."]}}